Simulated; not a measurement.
{"formula": "TiNi6Cu", "space_group": "P4/mmm", "property": "electric field gradients and quadrupole couplings", "method": {"name": "r²SCAN", "program": "our DFT code", "known_error": "In our tests on 74 crystals, none a known magnet or with a U, 83 quadrupole couplings lay typically 10% from the measured ones, but small ones can be far off, and in four salts with nearly degenerate d orbitals Fe's Mössbauer splittings were mostly 1.6 to 3 times too large."}, "notes": ["The gradients are for atoms at rest. Vzz is the tensor's principal value of largest size. A coupling is the size of eQVzz/h, for the isotope's tabulated quadrupole moment Q (Stone, IAEA, INDC(NDS)-0833, 2021). A site's number counts its element's sites in the structure's order.", "The gradients are those of the magnetic state, whose order, uneven filling of the orbitals or slight distortion can give a site a gradient or an asymmetry that the structure's symmetry forbids. Where it makes a site's atoms differ, the largest is given. An NQR line leaves out the hyperfine field of that order, which would split it."], "caution": "Some of these results are doubtful; see the notes after them.", "structure": {"cell": {"a": 5.024, "c": 3.505}, "sites": [["Ti", "1a", 0, 0, 0], ["Ni", "2f", 0, 0.5, 0], ["Ni", "4k", 0.2529, 0.2529, 0.5], ["Cu", "1c", 0.5, 0.5, 0]], "relaxed_in": "r²SCAN", "starting_structure": "a calculated one from the Alexandria database"}, "values": {"sites": {"Ti": {"Vzz_1e21_V_per_m2": -1.39, "asymmetry": 0.0, "isotope": "49Ti", "quadrupole_coupling_size_MHz": 8.32, "highest_NQR_line_MHz": 1.78}, "Ni1": {"Vzz_1e21_V_per_m2": 4.32, "asymmetry": 0.78, "isotope": "61Ni", "quadrupole_coupling_size_MHz": 16.9, "highest_NQR_line_MHz": 9.29}, "Ni2": {"Vzz_1e21_V_per_m2": 0.26, "asymmetry": 0.46, "isotope": "61Ni", "quadrupole_coupling_size_MHz": 1.03, "highest_NQR_line_MHz": 0.532}, "Cu": {"Vzz_1e21_V_per_m2": 0.45, "asymmetry": 0.0, "Vzz_axis": "along c", "isotope": "63Cu", "quadrupole_coupling_size_MHz": 2.38, "highest_NQR_line_MHz": 1.19}}}, "ground_state": {"method": "r²SCAN", "program": "our DFT code", "energy_above_hull_meV_per_atom": 42, "magnetic_order": "ferromagnetic"}, "repeats": [{"of": "a calculation of field gradients", "report": ["Electric field gradients at Cu, by VASP in r²SCAN, for the crystal at rest. Vzz is the tensor's principal value of largest size, in 10²¹ V/m², and η its asymmetry. C_Q is the size of eQVzz/h, for ⁶³Cu, which has spin 3/2 and Q = −220 mb. Every atom is held where it was in our DFT code's calculation of the field gradients.", "Cu: Vzz = +0.46 along c and η = 0, so ⁶³Cu has C_Q = 2.44 MHz and its NQR line at 1.22 MHz.", "Vzz at other sites: Ti −1.39, Ni1 +3.87 (with η = 0.83, so of unsure sign), Ni2 +0.16 (with η = 0.93, so of unsure sign).", "In our tests in r²SCAN, gradients of under 10²¹ V/m² differed between the two codes by 0.09 × 10²¹ or more at one site in ten.", "The number of sites follows from the structure, which the repeat holds, so it isn't checked."]}], "notes_on_the_results": {"notes": ["By Löwdin's projections, Cu's d orbitals hold 9.75 electrons, and dxy + dx²−y² − (dxz + dyz)/2 − dz² is −0.01, with z along the axis of Vzz. These counts move charge from anions to cations, so they compare only between sites with like neighbours, and to about 0.03 electron. A positive imbalance makes Vzz more positive, but uneven p orbitals, which aren't counted, often outweigh it.", "The gradient at Ni1 and Ni2 is less sure than the known error says. In our repeats of gradients over 0.3 × 10²¹ V/m² that passed our other checks, our DFT code's and VASP's sizes differed by over a quarter at 17 of 48 sites of Ni and 12 of 44 of Ir, against 4% of all others.", "At Ti, Ni1 and Ni2, a coarser mesh of k-points may change the gradient by up to a quarter, or by 0.04 × 10²¹ V/m² where it is small.", "The remaining notes are on the crystal's structure and ground state.", "DFT often gives a metal weak moments that the real one lacks, so this one's may not be real."]}, "run_times": {"this_property": ["Our DFT code, r²SCAN single point with electric field gradients, 2 runs (8 atoms, spin-polarised): 45 s (2,106 k-points) and 87 s (4,352 k-points) on 16 vCPUs (AMD EPYC).", "Our DFT code, r²SCAN single point (8 atoms, 980 k-points, spin-polarised): 97 s on 4 vCPUs (AMD EPYC).", "Together these used 42 vCPU-minutes."]}}